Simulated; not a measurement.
{"material": "amorphous SiO₂/largely crystalline HfO₂ with an oxide layer of 50% La and 50% Tm", "family": "dipole layers between amorphous silica and largely crystalline hafnia", "design": {"dopant": "La", "codopant": "Tm", "share": 50}, "added_cations_1e14_per_cm2": {"La": 3.63, "Tm": 3.63}, "method": "Learned potentials made this structure. NEP89 quenched the two films, and PET-MAD relaxed them, and then, with every mass set to 25 u, melted the middle of the stack at 5000 K, held it at 3200 K for 4.5 ps, cooled it to 1400 K in 9 ps and then to 100 K, and relaxed it. r²SCAN in our DFT code at 500 eV (PAW, Γ point, dipole correction) then relaxed it for up to 12 steps, towards 0.12 eV/Å. Atoms tagged 0 stayed where the potentials put them, and those tagged 2 moved as one body. The undoped stacks' and crystalline oxides' values were calculated beforehand in our DFT code, with the same PAW files. A threshold shift is the vacuum step of a blank, which is the same stack with a layer of HfO₂, less this stack's. The learned potential is poor for open 4f shells, so it melted Lu in place of Tm, and only the DFT relaxation tells the two apart. There Tm is trivalent, with its 4f electrons held in the core, so their levels are left out of the gap.", "check_against_measurements": "This method missed its check: for six elements, differences between mean shifts were 0.32 V off, where 0.25 was allowed and predicting no change gives 0.44. That supports a large change's direction, and not its size. The other quantities are unchecked. No measured shift was compared for Tm.", "limits": "There is no silicon channel, gate metal or fixed charge, and the layer was put at the interface by hand. The potentials have no explicit long-range electrostatics. PET-MAD's energies favour large dipoles more than r²SCAN's do, so it probably exaggerates differences between layers. The slab's free faces can set its gap. The melt's height is fixed by an assumed volume for each oxide, which the added thickness mostly repeats.", "note": "This is one small glass. Its step scatters from glass to glass by 0.6 to 1.2 V, depending on the layer, so only the mean of many is a prediction. A state's shares are as our DFT code divides it among the atoms, and another division would give other shares.", "caution": "Some of these results are doubtful; see the notes after them.", "zero_of_the_shifts": "The blank only adds HfO₂ to HfO₂, which should shift nothing, yet its vacuum step lies 0.26 ± 0.05 V from that of the stack with no layer, for an unknown cause. So the zero of these shifts is unsure by about that much, and those from the blank were mostly more negative than the measured ones.", "threshold_shift_of_all_cells_V": {"mean": -0.441, "standard_error": 0.075, "cells": 128, "mean_from_the_stack_with_no_layer": -0.177}, "r2SCAN": {"vacuum_step_hafnia_less_silica_eV": -0.292, "slab_gap_eV": 3.916, "highest_filled_state_shares": {"Si": 0.0, "O": 0.95, "Hf": 0.04, "Tm": 0.0, "La": 0.0}, "lowest_empty_state_shares": {"Si": 0.02, "O": 0.29, "Hf": 0.09, "Tm": 0.01, "La": 0.59}, "threshold_shift_V": -1.181, "largest_force_left_eV_per_angstrom": 0.088, "dopants": {"La": {"effective_coordination_number": 4.48, "oxygen_bond_angstrom": 2.382, "share_of_its_oxygens_on_Si": 0.57, "share_of_its_oxygens_on_Hf": 0.62}, "Tm": {"effective_coordination_number": 4.91, "oxygen_bond_angstrom": 2.179, "share_of_its_oxygens_on_Si": 0.45, "share_of_its_oxygens_on_Hf": 0.65}}, "Si_O_Si_bridges": 38, "oxygens_on_one_Si": 20, "O_O_bonds": 0}, "structure_from_the_learned_potentials": {"cell_angstrom": [10.5, 10.5, 29.0], "elements": "Si Si O O O O O Si O O Si O O O Si O O O Si O O Si Si O O O O Si O O O O Si O Si O Si O Si O O O O O Si O Si Si Si O O Si Si O O O O O O Si O O O O O Si O Si Si O Si O O O O Hf O Hf Hf Hf O O O O O O Hf Hf Hf O O O Hf Hf Hf O O O O O Hf O O O O Hf Hf O O Hf O Hf O O O Hf Hf O O O Hf Hf O O Hf O Hf Hf O Hf O Hf O O O O O O O O O O O O Tm O La O Tm O O La O O La O O O La O O Tm O Tm", "tags": "00011101010000001100100100011011000111101101111110000000010110110001011022212212211211211212211211212222111122221212121212111122212211111111222211111111111111111111", "positions_angstrom": [[7.484, 8.54, 6.057], [7.099, 0.85, 6.045], [1.597, 6.34, 5.714], [6.738, 7.001, 12.831], [5.521, 4.913, 12.042], [8.015, 8.5, 10.939], [4.735, 9.194, 8.723], [1.717, 6.435, 11.84], [6.748, 2.186, 5.179], [10.149, 2.407, 11.378], [2.865, 2.581, 6.182], [6.34, 3.605, 7.289], [8.898, 7.745, 6.103], [1.711, 3.65, 5.745], [1.023, 4.974, 6.356], [5.766, 0.5, 6.945], [1.298, 5.009, 12.441], [1.366, 6.453, 10.22], [5.43, 6.338, 5.82], [4.28, 2.982, 5.541], [6.169, 2.544, 11.259], [6.027, 9.98, 8.195], [9.657, 0.68, 7.875], [10.152, 4.514, 9.74], [5.428, 6.012, 7.435], [2.886, 7.628, 7.671], [1.308, 4.886, 7.958], [6.553, 5.372, 13.233], [3.424, 10.474, 17.169], [9.919, 5.189, 6.164], [6.763, 10.466, 9.552], [8.971, 1.422, 13.683], [6.574, 5.019, 8.072], [10.076, 2.051, 8.67], [5.82, 3.424, 5.748], [1.722, 2.637, 10.026], [7.647, 8.37, 12.596], [3.279, 9.838, 12.572], [5.969, 7.566, 16.807], [6.456, 7.503, 5.39], [3.775, 1.159, 9.962], [0.351, 0.026, 12.346], [7.07, 8.876, 7.605], [3.311, 6.705, 11.984], [5.588, 3.94, 10.738], [6.5, 4.772, 9.649], [9.666, 1.128, 12.264], [3.127, 0.454, 13.771], [8.174, 9.942, 10.185], [3.097, 2.569, 7.781], [2.08, 8.963, 5.585], [1.762, 10.338, 6.415], [2.645, 7.499, 6.066], [8.332, 1.097, 7.065], [2.472, 10.2, 7.859], [7.482, 9.965, 5.245], [10.321, 6.966, 8.115], [2.672, 8.946, 10.116], [4.007, 6.961, 5.377], [0.521, 5.768, 9.075], [4.619, 6.718, 16.563], [2.395, 1.121, 5.661], [9.349, 10.072, 9.054], [4.142, 3.784, 9.977], [0.201, 0.15, 6.745], [9.241, 6.435, 6.993], [7.943, 5.784, 7.685], [0.113, 2.968, 9.917], [3.154, 8.936, 8.593], [8.419, 0.533, 11.371], [3.264, 2.553, 9.387], [5.884, 4.93, 5.092], [5.506, 4.273, 21.891], [5.508, 7.774, 21.884], [8.033, 0.78, 22.085], [0.544, 7.819, 19.616], [8.03, 7.778, 22.082], [4.249, 0.774, 23.468], [5.174, 0.736, 19.865], [9.499, 4.276, 23.48], [2.779, 7.77, 22.075], [4.069, 2.748, 19.686], [4.625, 0.522, 14.408], [0.258, 0.786, 21.887], [6.782, 5.81, 20.246], [1.395, 5.967, 20.19], [4.25, 4.272, 23.474], [4.653, 4.536, 16.212], [0.451, 0.819, 19.503], [5.539, 2.526, 23.848], [8.943, 8.481, 13.501], [0.255, 4.274, 21.897], [9.499, 7.777, 23.469], [7.78, 6.016, 18.529], [7.804, 2.558, 18.356], [3.1, 2.52, 23.903], [10.331, 9.472, 18.467], [6.751, 2.592, 20.176], [0.291, 9.528, 23.831], [0.736, 1.188, 17.465], [1.667, 9.524, 22.364], [0.257, 7.772, 21.887], [2.783, 0.777, 22.078], [3.1, 9.522, 23.889], [1.786, 7.608, 18.006], [2.397, 4.301, 19.543], [5.436, 4.21, 19.828], [8.754, 4.312, 18.188], [8.349, 6.032, 23.902], [9.502, 0.778, 23.472], [5.51, 0.784, 21.889], [1.663, 2.524, 22.377], [0.327, 3.051, 14.904], [5.538, 9.525, 23.836], [10.069, 9.9, 15.612], [6.915, 6.026, 22.374], [0.39, 8.953, 13.908], [8.03, 4.277, 22.094], [1.86, 0.074, 14.716], [3.1, 6.027, 23.9], [5.017, 0.556, 16.43], [6.918, 9.528, 22.372], [1.41, 2.542, 20.095], [4.847, 2.574, 16.099], [1.936, 6.279, 16.398], [2.98, 4.939, 15.111], [4.248, 7.771, 23.464], [1.663, 6.021, 22.376], [8.352, 9.527, 23.9], [10.15, 1.388, 15.76], [0.289, 6.028, 23.848], [6.915, 2.528, 22.379], [4.058, 9.708, 19.762], [9.012, 1.237, 19.189], [9.127, 7.301, 19.145], [6.488, 9.52, 12.737], [7.971, 4.643, 13.326], [6.091, 9.142, 16.38], [6.273, 0.976, 18.07], [2.774, 4.687, 17.659], [8.351, 2.526, 23.908], [5.539, 6.025, 23.84], [0.291, 2.524, 23.851], [2.779, 4.273, 22.091], [2.191, 0.361, 11.061], [6.132, 4.351, 17.916], [8.918, 4.59, 15.435], [6.199, 7.644, 18.466], [1.964, 3.662, 13.775], [1.546, 7.966, 15.308], [0.941, 7.67, 12.529], [6.582, 1.334, 13.022], [0.156, 5.672, 16.207], [5.851, 5.035, 14.671], [4.637, 8.261, 11.498], [8.441, 2.172, 16.429], [2.767, 1.811, 12.926], [7.381, 6.693, 16.578], [7.999, 9.513, 18.365], [1.384, 9.586, 20.294], [6.722, 9.793, 20.232], [1.509, 9.561, 16.87], [3.997, 5.6, 19.914], [4.652, 7.726, 19.932]]}, "structure_after_r2SCAN": {"cell_angstrom": [10.5, 10.5, 29.0], "elements": "Si Si O O O O O Si O O Si O O O Si O O O Si O O Si Si O O O O Si O O O O Si O Si O Si O Si O O O O O Si O Si Si Si O O Si Si O O O O O O Si O O O O O Si O Si Si O Si O O O O Hf O Hf Hf Hf O O O O O O Hf Hf Hf O O O Hf Hf Hf O O O O O Hf O O O O Hf Hf O O Hf O Hf O O O Hf Hf O O O Hf Hf O O Hf O Hf Hf O Hf O Hf O O O O O O O O O O O O Tm O La O Tm O O La O O La O O O La O O Tm O Tm", "tags": "00011101010000001100100100011011000111101101111110000000010110110001011022212212211211211212211211212222111122221212121212111122212211111111222211111111111111111111", "positions_angstrom": [[7.484, 8.54, 6.057], [7.099, 0.85, 6.045], [1.597, 6.34, 5.714], [6.646, 7.15, 12.732], [5.406, 5.077, 11.962], [8.029, 8.618, 10.935], [4.735, 9.194, 8.723], [1.454, 6.556, 11.859], [6.748, 2.186, 5.179], [10.111, 2.544, 11.331], [2.865, 2.581, 6.182], [6.34, 3.605, 7.289], [8.898, 7.745, 6.103], [1.711, 3.65, 5.745], [1.023, 4.974, 6.356], [5.766, 0.5, 6.945], [0.898, 5.178, 12.455], [1.318, 6.488, 10.211], [5.43, 6.338, 5.82], [4.28, 2.982, 5.541], [6.078, 2.651, 11.262], [6.027, 9.98, 8.195], [9.657, 0.68, 7.875], [10.08, 4.563, 9.666], [5.428, 6.012, 7.435], [2.886, 7.628, 7.671], [1.308, 4.886, 7.958], [6.482, 5.526, 13.125], [3.334, 10.879, 17.106], [9.919, 5.189, 6.164], [6.771, 10.549, 9.498], [8.918, 1.61, 13.61], [6.574, 5.019, 8.072], [10.076, 2.051, 8.67], [5.82, 3.424, 5.748], [1.69, 2.744, 9.975], [7.562, 8.517, 12.549], [2.991, 9.97, 12.632], [5.833, 7.978, 16.568], [6.456, 7.503, 5.39], [3.725, 1.228, 9.969], [0.249, 0.169, 12.281], [7.07, 8.876, 7.605], [3.044, 6.705, 12.158], [5.529, 4.039, 10.714], [6.509, 4.795, 9.643], [9.592, 1.292, 12.197], [2.939, 0.739, 13.682], [8.155, 10.039, 10.173], [3.097, 2.569, 7.781], [2.08, 8.963, 5.585], [1.762, 10.338, 6.415], [2.645, 7.499, 6.066], [8.332, 1.097, 7.065], [2.472, 10.2, 7.859], [7.482, 9.965, 5.245], [10.321, 6.966, 8.115], [2.665, 8.966, 10.118], [4.007, 6.961, 5.377], [0.505, 5.785, 9.059], [4.475, 7.146, 16.291], [2.395, 1.121, 5.661], [9.362, 10.094, 9.065], [4.1, 3.884, 9.928], [0.201, 0.15, 6.745], [9.241, 6.435, 6.993], [7.943, 5.784, 7.685], [0.084, 3.041, 9.865], [3.154, 8.936, 8.593], [8.357, 0.688, 11.309], [3.241, 2.622, 9.383], [5.884, 4.93, 5.092], [5.358, 4.711, 21.685], [5.36, 8.212, 21.679], [7.886, 1.218, 21.88], [0.387, 8.218, 19.434], [7.883, 8.216, 21.876], [4.102, 1.212, 23.263], [5.032, 1.168, 19.668], [9.351, 4.714, 23.275], [2.632, 8.208, 21.87], [3.954, 3.162, 19.508], [4.462, 0.805, 14.26], [0.111, 1.224, 21.681], [6.653, 6.241, 20.025], [1.254, 6.385, 19.998], [4.103, 4.71, 23.268], [4.552, 4.872, 16.077], [0.314, 1.233, 19.353], [5.391, 2.964, 23.642], [8.807, 8.642, 13.522], [0.107, 4.712, 21.692], [9.352, 8.215, 23.264], [7.619, 6.427, 18.284], [7.679, 2.956, 18.148], [2.952, 2.958, 23.697], [10.172, 9.877, 18.321], [6.633, 3.03, 19.971], [0.143, 9.966, 23.626], [0.65, 1.547, 17.325], [1.52, 9.962, 22.158], [0.109, 8.21, 21.681], [2.636, 1.215, 21.872], [2.953, 9.96, 23.684], [1.677, 8.0, 17.848], [2.27, 4.722, 19.377], [5.306, 4.639, 19.639], [8.594, 4.728, 17.876], [8.202, 6.47, 23.696], [9.355, 1.216, 23.266], [5.362, 1.222, 21.683], [1.516, 2.962, 22.171], [0.261, 3.353, 14.795], [5.391, 9.963, 23.63], [9.975, 10.163, 15.513], [6.768, 6.464, 22.168], [0.26, 9.182, 13.836], [7.883, 4.715, 21.888], [1.694, 0.555, 14.704], [2.953, 6.465, 23.694], [4.88, 0.924, 16.274], [6.77, 9.966, 22.167], [1.277, 2.967, 19.911], [4.701, 2.926, 15.893], [1.946, 6.693, 16.212], [2.9, 5.278, 14.95], [4.1, 8.209, 23.258], [1.515, 6.459, 22.17], [8.204, 9.965, 23.694], [10.098, 1.674, 15.614], [0.142, 6.466, 23.642], [6.767, 2.966, 22.173], [3.922, 10.143, 19.648], [8.889, 1.677, 19.01], [8.994, 7.672, 18.904], [6.389, 9.653, 12.655], [7.88, 4.778, 13.171], [5.965, 9.559, 16.143], [6.153, 1.402, 17.862], [2.715, 5.101, 17.5], [8.204, 2.964, 23.702], [5.391, 6.463, 23.635], [0.143, 2.962, 23.645], [2.632, 4.711, 21.886], [2.078, 0.42, 10.961], [5.98, 4.775, 17.722], [8.959, 4.913, 15.245], [6.034, 8.05, 18.226], [1.916, 3.908, 13.664], [1.616, 8.397, 15.137], [0.697, 7.855, 12.424], [6.527, 1.468, 13.018], [0.159, 6.13, 15.923], [5.794, 5.304, 14.569], [4.409, 8.266, 11.769], [8.379, 2.467, 16.266], [2.612, 2.01, 12.718], [7.245, 7.123, 16.344], [7.871, 9.916, 18.155], [1.255, 9.996, 20.091], [6.589, 10.214, 20.018], [1.427, 9.94, 16.771], [3.862, 6.02, 19.746], [4.5, 8.151, 19.733]]}, "notes_on_the_results": {"known_limit": "Where our DFT code holds a lanthanide's 4f shell in the core, it uses pslibrary's PAW files with an added f projector. That projector was set by agreement with VASP, so a repeat in VASP isn't wholly independent. "}, "run_times": ["melt and quench of 2 cells with the learned potential PET-MAD, 64 runs (164 atoms): 2,121 to 5,505 s each on 4 vCPUs (AMD EPYC, Intel Xeon).", "r²SCAN relaxation in our DFT code, 128 runs (164 atoms): 119 to 1,366 s each on 16 vCPUs (AMD EPYC, Intel Xeon).", "HSE06 single point in our DFT code, 4 runs (164 atoms): 464 to 1,400 s each on 16 vCPUs (AMD EPYC, Intel Xeon)."]}